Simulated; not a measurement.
{"formula": "HgS2O7", "space_group": "P2_1/c", "property": "lattice thermal conductivity", "of": {"temperature_K": 600}, "method": {"name": "the phonons' Boltzmann equation with three-phonon, four-phonon and isotope scattering, and wave-like tunnelling between branches, on forces from r²SCAN", "program": "The DFT code, phono3py 4.13 and FourPhonon 1.3, with our own scripts for the force constants", "known_error": "In our tests near 300 K, some in PBEsol, crystals that were too anharmonic for this method or had imaginary modes came out at 0.3 to 4 times the measured value."}, "notes": ["The crystal is taken as perfectly ordered, and any mixing of its elements on one kind of site, as in a solid solution, would usually lower the conductivity, and greatly if their masses differ widely.", "Wavevectors q are in the reciprocal axes of the conventional cell.", "The values leave out spin–orbit coupling.", "The remaining notes are on the crystal's structure and ground state.", "The gap in r²SCAN is typically 20 to 30% too narrow, by our tests."], "caution": "Some of these results are doubtful; see the notes after them.", "structure": {"cell": {"a": 5.225, "b": 13.029, "c": 9.611, "beta": 120.54}, "sites": [["Hg", "4e", 0.1398, 0.1573, 0.326], ["S", "4e", 0.2647, 0.6777, 0.5944], ["S", "4e", 0.3632, 0.0196, 0.6915], ["O", "4e", 0.0176, 0.1687, 0.0547], ["O", "4e", 0.2049, 0.5159, 0.2699], ["O", "4e", 0.2233, 0.1068, 0.5853], ["O", "4e", 0.2467, 0.7383, 0.7168], ["O", "4e", 0.3161, 0.5598, 0.6614], ["O", "4e", 0.4504, 0.5615, 0.1202], ["O", "4e", 0.4821, 0.2023, 0.9225]], "relaxed_in": "r²SCAN", "starting_structure": "a calculated one from the Materials Project"}, "values": {"conductivity_W_per_m_K": null}, "ground_state": {"method": "r²SCAN", "program": "dft", "energy_above_hull_meV_per_atom": 0, "magnetic_order": "none"}, "notes_on_the_results": {"notes": ["The conductivity isn't settled, since at 600 K the calculated widths of its phonons are on average 29.7% of their frequencies, counting none as over 100%, and we trust this perturbation theory only up to 8%. Without four-phonon scattering, whose calculated rates are unsure once they are so high, the mean width would be 9.7%. The fitted force constants give no imaginary phonon.", "The solution itself came to 0.93 W/(m K), as a mean over directions. That and the figures below may be far off, and count as no values. In our tests, crystals that were too anharmonic mostly came out at 0.4 to 0.9 times their measured conductivities, but CuI at 4 times. The force constants were fitted to the forces in 70 randomly displaced supercells, with Born charges found by perturbation theory with r²SCAN.", "By direction, the solution came to 1.01 W/(m K) along a, 0.89 along b and 0.94 along c, and its principal values are 0.88, 0.89 and 1.02. The lowest lies 13° from the normal to a and b.", "The heat capacity is 2.51 MJ/(m³ K). In displacements as large as classical thermal motion's, the cubic forces are 19% of the harmonic ones. The strongest bonds set that figure, which says little of a loosely held atom. Over all the modes, most of which carry little heat, the phonons' widths are on average 29.7% of their frequencies, and would be 9.7% without four-phonon scattering. Four-phonon collisions make 52% of the scattering of those that carry the heat.", "Half of the heat is carried by phonons below 25 cm⁻¹, and nine tenths below 548, in a spectrum that reaches 1311 and whose widest gap runs from 796 to 1021. Half is carried by free paths of over 1.2 nm, in modes that hold 0.63% of the heat capacity. Half is carried by phonons that are faster than 1.3 km/s, and half by those that live longer than 1.0 ps. These medians follow whichever modes still carry the heat, so more scattering can raise them.", "By frequency, in steps of 100 cm⁻¹ from zero, the shares of the heat are 74, 6, 2, 2, 0, 7, 0 and 5%, with 3% above 800. By branch, counted from the lowest at each wavevector, the first 6 carry 27, 21, 10, 2, 2 and 1%, and the other 114 together 37%.", "These are the 8 modes with the largest shares of the heat on this mesh of 105 wavevectors, each with its number of equivalent wavevectors, its frequency, speed and lifetime, and their joint share: branch 1 at q = (0, 0, 1/5), ×2, 11 cm⁻¹, 1.6 km/s, 7.7 ps, 5.4%; branch 3 at q = (1/7, 0, −1/5), ×2, 25 cm⁻¹, 2.4 km/s, 2.2 ps, 4.2%; branch 2 at q = (0, 0, 1/5), ×2, 12 cm⁻¹, 1.6 km/s, 6.1 ps, 4.1%; branch 1 at q = (1/7, 0, −1/5), ×2, 13 cm⁻¹, 1.7 km/s, 3.5 ps, 3.4%; branch 1 at q = (1/7, 0, 0), ×2, 15 cm⁻¹, 1.6 km/s, 4.3 ps, 3.3%; branch 2 at q = (1/7, 0, −1/5), ×2, 13 cm⁻¹, 1.6 km/s, 3.5 ps, 2.8%; branch 1 at q = (0, 1/3, 0), ×2, 10 cm⁻¹, 1.1 km/s, 6.9 ps, 2.8%; branch 2 at q = (1/7, 0, 0), ×2, 20 cm⁻¹, 1.9 km/s, 2.5 ps, 2.7%. The modes nearest Γ also stand for the longer waves that the mesh misses, so their shares, and those of the lowest frequencies, depend on the mesh. The four-phonon rates are sampled at random, so the lifetime and share of a mode that is scattered mostly that way can be far off.", "It would be 14% higher without four-phonon scattering, the same with one isotope of each element, and the same by relaxation times. Tunnelling between modes gives 91% of it, or 0.84 W/(m K), which is left out of the shares of the heat above. In grains of 100 nm, whose walls scatter every phonon, it is 0.92 W/(m K), or 99% as much. That includes 0.84 W/(m K) of tunnelling, which was calculated again with the walls' scattering added to the modes' widths. Of the heat in those grains, tunnelling aside, half is carried below 26 cm⁻¹ and nine tenths below 564, and the lowest three branches carry 57%. With tunnelling, the conductivity within such a grain is 1.01 W/(m K) along a, 0.89 along b and 0.94 along c. Tunnelling isn't calculated again for the mean values without four-phonon scattering and with one isotope of each element, but is held at 0.84 W/(m K).", "By the fitted force constants, the lowest optical mode at Γ is 30 cm⁻¹, with 63% of its kinetic energy on Hg and 27% on O; and the lowest mode of the waves that double the cell, at q = (0, 1/2, 0), is 14 cm⁻¹, moving the atoms mostly along c, with 52% of its kinetic energy on Hg, 31% on O and 16% on S. Under 40 cm⁻¹ the fit can be off by tens of cm⁻¹, and can hide a weak instability. A mode can be low because its atoms are heavy, so these shares needn't show which atom is held most loosely.", "At 600 K its phonons are strongly damped. Heat then also shifts their frequencies, which is left out, and can change the value by a third or more. The widths and the four-phonon share may be too high, and the conductivity too low, since the crystal has stiff bonds, with phonons up to 1311 cm⁻¹, and where such bonds swing, as in a molecular ion, this method can overstate four-phonon scattering.", "In its harmonic spectrum, by frozen waves, a mode at Γ or on the zone's boundary is too soft, beside the calculation's noise, to be sure of its frequency or that it's real."]}, "run_times": {"this_property": ["Drawing of randomly displaced supercells: 4 s on 4 vCPUs (Intel Xeon).", "r²SCAN single point, 74 runs: from 11 s (120 atoms, 2 k-points) to 69 s (200 atoms, 4 k-points) on 16 vCPUs (Intel Xeon), summing to 37 min.", "r²SCAN DFPT permittivity and Born charges with their ground state (40 atoms, 24 k-points, further k-points of its own for the field's response): 24 s on 16 vCPUs (AMD EPYC).", "phono3py and FourPhonon, phonon Boltzmann transport with three-phonon scattering and randomly sampled four-phonon processes, after a fit of force constants to given forces (40 atoms, 105 three-phonon q-points): 17 min on 16 vCPUs (AMD EPYC).", "Together these used 15 vCPU-hours."]}}